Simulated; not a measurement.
{"material": "amorphous La₀.₇Si₀.₃O₁.₂N₀.₃ on GaN", "family": "amorphous insulators on GaN and silicon carbide", "design": {"channel": "GaN", "host": "La", "guest": "Si", "share": 0.3, "nitrogen": 0.2}, "what": "one periodic stack of amorphous La₀.₇Si₀.₃O₁.₂N₀.₃ and GaN(0001), with two interfaces", "formula": "Ga120La28H18N134O54Si12", "method": "Quenched from the melt with the learned potential PET-MAD, and partly relaxed in r²SCAN with the channel's inner planes held. The barriers use this stack's line-up, HSE06 edges for the channel, and dielectric-dependent PBE0 edges for the vibrating glass. The channel is two mirrored halves, whose backs are capped with hydrogen and face each other across a gap.", "check_against_measurements": {"summary": "Barriers for holes were compared with 18 photoemission values from three groups, mostly of simple oxides on GaN. A change of insulator within one group's values was 0.63 eV off, against 1.03 eV for predicting no change, but among the metal oxides alone it was hardly better than predicting no change. Barriers for electrons failed the same check (1.6 eV off, no better than no change), and oxynitrides, the interface's own dipole and the other properties are unchecked.", "properties": {"barrier for holes": {"bar": "missed, with an error in a change of 0.63 eV, where 0.5 was allowed and predicting no change gives 1.03", "least_change_taken_as_resolved": "0.65 eV"}}, "failed": {"barrier for electrons": "an error in a change of 1.63 eV, against a bar of 0.50 and 1.60 for predicting no change"}}, "known_limit": "Against 12 measured cases on GaN and SiC, ten of this method's conduction edges were within about 0.8 eV, as often high as low. MgO's was about 3 eV too low, and that of an oxide of Al and Ti 1.5 eV too high. So a change in the barrier for electrons between insulators was no better than predicting none.", "caveats": ["By our own rule, a cell is partly crystallised if its cations' strongest Bragg peak is over half a perfect crystal's. Glassy ones have 0.15 to 0.4 of it, and some lie between.", "The hybrid's gaps of these glasses can miss those of real films by about 2 eV either way. Silica's is 9.9 eV against a measured 8.9 (Afanas'ev and Stesmans, 2000), and MgO's barriers on GaN are 2.3 eV for holes and 0.1 for electrons, against a measured 1.2 and 2.8 (Supardan and colleagues, 2019)."], "against_photoemission": "This very pair wasn't compared. In the check's La₂O₃ on GaN, the barrier for holes is 0.97 eV below one group's measured value. Nitrogen moves the valence edge, and this design may miss by another amount.", "quench_ps": 13.8, "partly_crystallised": false, "strongest_bragg_peak_of_the_cations": 0.195, "barriers_ev": {"electrons": 1.716, "holes": -0.216}, "r2scan_gap_at_one_k_point_ev": 1.761, "largest_force_left_ev_angstrom": 0.185, "structure_from_learned_potential": {"lattice_angstrom": [[9.567, 5.524, 0.0], [-9.567, 5.524, 0.0], [0.0, 0.0, 46.702]], "sites_fractional": [["Ga", 0.9814, 0.4816, 0.6011], ["Ga", 0.1614, 0.8281, 0.6053], ["Ga", 0.0075, 0.0074, 0.5995], ["Ga", 0.1685, 0.3326, 0.5993], ["Ga", 0.3293, 0.6609, 0.6034], ["Ga", 0.3381, 0.1678, 0.5932], ["Ga", 0.4995, 0.5035, 0.6009], ["Ga", 0.6743, 0.8397, 0.6036], ["Ga", 0.5041, 0.0013, 0.6026], ["Ga", 0.6914, 0.3308, 0.5992], ["Ga", 0.8372, 0.6609, 0.6027], ["Ga", 0.8384, 0.1852, 0.5983], ["N", 0.1585, 0.6602, 0.5904], ["N", 0.3314, 0.995, 0.5893], ["N", 0.1734, 0.1694, 0.5849], ["N", 0.3354, 0.5003, 0.5862], ["N", 0.4994, 0.8312, 0.5898], ["N", 0.5117, 0.3353, 0.5904], ["N", 0.6704, 0.6696, 0.5889], ["N", 0.8388, 0.01, 0.5885], ["N", 0.6606, 0.1569, 0.5841], ["N", 0.8341, 0.5037, 0.5836], ["N", 0.002, 0.8358, 0.5886], ["N", 0.01, 0.3362, 0.5841], ["Ga", 0.165, 0.665, 0.5469], ["Ga", 0.3329, 0.9962, 0.5453], ["Ga", 0.1655, 0.1672, 0.5434], ["Ga", 0.3333, 0.5006, 0.545], ["Ga", 0.5001, 0.8326, 0.5467], ["Ga", 0.5042, 0.3363, 0.5449], ["Ga", 0.6683, 0.6679, 0.5463], ["Ga", 0.8332, 0.0011, 0.5457], ["Ga", 0.6654, 0.1649, 0.5436], ["Ga", 0.8343, 0.5014, 0.5436], ["Ga", 0.0003, 0.8325, 0.5461], ["Ga", 0.0013, 0.3343, 0.5437], ["N", 0.0, 0.5, 0.5315], ["N", 0.1667, 0.8333, 0.5315], ["N", 0.0, 0.0, 0.5315], ["N", 0.1667, 0.3333, 0.5315], ["N", 0.3333, 0.6667, 0.5315], ["N", 0.3333, 0.1667, 0.5315], ["N", 0.5, 0.5, 0.5315], ["N", 0.6667, 0.8333, 0.5315], ["N", 0.5, 0.0, 0.5315], ["N", 0.6667, 0.3333, 0.5315], ["N", 0.8333, 0.6667, 0.5315], ["N", 0.8333, 0.1667, 0.5315], ["Ga", 0.0, 0.5, 0.4896], ["Ga", 0.1667, 0.8333, 0.4896], ["Ga", 0.0, 0.0, 0.4896], ["Ga", 0.1667, 0.3333, 0.4896], ["Ga", 0.3333, 0.6667, 0.4896], ["Ga", 0.3333, 0.1667, 0.4896], ["Ga", 0.5, 0.5, 0.4896], ["Ga", 0.6667, 0.8333, 0.4896], ["Ga", 0.5, 0.0, 0.4896], ["Ga", 0.6667, 0.3333, 0.4896], ["Ga", 0.8333, 0.6667, 0.4896], ["Ga", 0.8333, 0.1667, 0.4896], ["N", 0.1667, 0.6667, 0.4758], ["N", 0.3333, 1.0, 0.4758], ["N", 0.1667, 0.1667, 0.4758], ["N", 0.3333, 0.5, 0.4758], ["N", 0.5, 0.8333, 0.4758], ["N", 0.5, 0.3333, 0.4758], ["N", 0.6667, 0.6667, 0.4758], ["N", 0.8333, 1.0, 0.4758], ["N", 0.6667, 0.1667, 0.4758], ["N", 0.8333, 0.5, 0.4758], ["N", 0.0, 0.8333, 0.4758], ["N", 1.0, 0.3333, 0.4758], ["Ga", 0.1667, 0.6667, 0.4339], ["Ga", 0.3333, 1.0, 0.4339], ["Ga", 0.1667, 0.1667, 0.4339], ["Ga", 0.3333, 0.5, 0.4339], ["Ga", 0.5, 0.8333, 0.4339], ["Ga", 0.5, 0.3333, 0.4339], ["Ga", 0.6667, 0.6667, 0.4339], ["Ga", 0.8333, 1.0, 0.4339], ["Ga", 0.6667, 0.1667, 0.4339], ["Ga", 0.8333, 0.5, 0.4339], ["Ga", 0.0, 0.8333, 0.4339], ["Ga", 1.0, 0.3333, 0.4339], ["N", 0.0, 0.5, 0.4202], ["N", 0.1667, 0.8333, 0.4202], ["N", 0.0, 0.0, 0.4202], ["N", 0.1667, 0.3333, 0.4202], ["N", 0.3333, 0.6667, 0.4202], ["N", 0.3333, 0.1667, 0.4202], ["N", 0.5, 0.5, 0.4202], ["N", 0.6667, 0.8333, 0.4202], ["N", 0.5, 0.0, 0.4202], ["N", 0.6667, 0.3333, 0.4202], ["N", 0.8333, 0.6667, 0.4202], ["N", 0.8333, 0.1667, 0.4202], ["Ga", 0.0, 0.5, 0.3783], ["Ga", 0.1667, 0.8333, 0.3783], ["Ga", 0.0, 0.0, 0.3783], ["Ga", 0.1667, 0.3333, 0.3783], ["Ga", 0.3333, 0.6667, 0.3783], ["Ga", 0.3333, 0.1667, 0.3783], ["Ga", 0.5, 0.5, 0.3783], ["Ga", 0.6667, 0.8333, 0.3783], ["Ga", 0.5, 0.0, 0.3783], ["Ga", 0.6667, 0.3333, 0.3783], ["Ga", 0.8333, 0.6667, 0.3783], ["Ga", 0.8333, 0.1667, 0.3783], ["N", 0.1667, 0.6667, 0.3646], ["N", 0.3333, 1.0, 0.3646], ["N", 0.1667, 0.1667, 0.3646], ["N", 0.3333, 0.5, 0.3646], ["N", 0.5, 0.8333, 0.3646], ["N", 0.5, 0.3333, 0.3646], ["N", 0.6667, 0.6667, 0.3646], ["N", 0.8333, 1.0, 0.3646], ["N", 0.6667, 0.1667, 0.3646], ["N", 0.8333, 0.5, 0.3646], ["N", 0.0, 0.8333, 0.3646], ["N", 1.0, 0.3333, 0.3646], ["H", 0.3333, 1.0, 0.3428], ["H", 0.1667, 0.1667, 0.3428], ["H", 0.3333, 0.5, 0.3428], ["H", 0.5, 0.8333, 0.3428], ["H", 0.6667, 0.6667, 0.3428], ["H", 0.6667, 0.1667, 0.3428], ["H", 0.8333, 0.5, 0.3428], ["H", 0.0, 0.8333, 0.3428], ["H", 1.0, 0.3333, 0.3428], ["Ga", 0.0005, 0.5008, 0.9982], ["Ga", 0.1675, 0.8512, 0.0038], ["Ga", 0.015, 0.9942, 0.0001], ["Ga", 0.1678, 0.3309, 0.9989], ["Ga", 0.3303, 0.6651, 0.0036], ["Ga", 0.3132, 0.1452, 0.0002], ["Ga", 0.4967, 0.4934, 0.9986], ["Ga", 0.665, 0.8287, 0.0006], ["Ga", 0.5011, 0.9957, 0.0006], ["Ga", 0.6607, 0.3269, 0.0004], ["Ga", 0.8311, 0.6633, 0.9995], ["Ga", 0.836, 0.1659, 0.9996], ["N", 0.1637, 0.6726, 0.0129], ["N", 0.3429, 0.0011, 0.0161], ["N", 0.1637, 0.169, 0.0155], ["N", 0.3331, 0.4976, 0.0134], ["N", 0.5016, 0.8312, 0.0151], ["N", 0.4885, 0.3215, 0.012], ["N", 0.6626, 0.6603, 0.0129], ["N", 0.8392, 0.9965, 0.0108], ["N", 0.6674, 0.1634, 0.0131], ["N", 0.83, 0.4948, 0.0125], ["N", 0.9904, 0.8232, 0.0167], ["N", 0.0023, 0.3353, 0.0125], ["Ga", 0.1653, 0.6671, 0.0556], ["Ga", 0.3354, 0.0009, 0.0571], ["Ga", 0.1665, 0.1674, 0.0564], ["Ga", 0.3335, 0.4985, 0.0556], ["Ga", 0.5006, 0.8337, 0.0564], ["Ga", 0.4979, 0.3315, 0.0549], ["Ga", 0.6663, 0.6656, 0.0552], ["Ga", 0.8349, 0.9998, 0.0547], ["Ga", 0.6667, 0.1663, 0.0554], ["Ga", 0.8335, 0.4999, 0.055], ["Ga", 0.9981, 0.832, 0.0572], ["Ga", 0.0009, 0.3339, 0.0549], ["N", 0.0, 0.5, 0.0693], ["N", 0.1667, 0.8333, 0.0693], ["N", 0.0, 0.0, 0.0693], ["N", 0.1667, 0.3333, 0.0693], ["N", 0.3333, 0.6667, 0.0693], ["N", 0.3333, 0.1667, 0.0693], ["N", 0.5, 0.5, 0.0693], ["N", 0.6667, 0.8333, 0.0693], ["N", 0.5, 0.0, 0.0693], ["N", 0.6667, 0.3333, 0.0693], ["N", 0.8333, 0.6667, 0.0693], ["N", 0.8333, 0.1667, 0.0693], ["Ga", 0.0, 0.5, 0.1112], ["Ga", 0.1667, 0.8333, 0.1112], ["Ga", 0.0, 0.0, 0.1112], ["Ga", 0.1667, 0.3333, 0.1112], ["Ga", 0.3333, 0.6667, 0.1112], ["Ga", 0.3333, 0.1667, 0.1112], ["Ga", 0.5, 0.5, 0.1112], ["Ga", 0.6667, 0.8333, 0.1112], ["Ga", 0.5, 0.0, 0.1112], ["Ga", 0.6667, 0.3333, 0.1112], ["Ga", 0.8333, 0.6667, 0.1112], ["Ga", 0.8333, 0.1667, 0.1112], ["N", 0.1667, 0.6667, 0.1249], ["N", 0.3333, 1.0, 0.1249], ["N", 0.1667, 0.1667, 0.1249], ["N", 0.3333, 0.5, 0.1249], ["N", 0.5, 0.8333, 0.1249], ["N", 0.5, 0.3333, 0.1249], ["N", 0.6667, 0.6667, 0.1249], ["N", 0.8333, 1.0, 0.1249], ["N", 0.6667, 0.1667, 0.1249], ["N", 0.8333, 0.5, 0.1249], ["N", 0.0, 0.8333, 0.1249], ["N", 1.0, 0.3333, 0.1249], ["Ga", 0.1667, 0.6667, 0.1668], ["Ga", 0.3333, 1.0, 0.1668], ["Ga", 0.1667, 0.1667, 0.1668], ["Ga", 0.3333, 0.5, 0.1668], ["Ga", 0.5, 0.8333, 0.1668], ["Ga", 0.5, 0.3333, 0.1668], ["Ga", 0.6667, 0.6667, 0.1668], ["Ga", 0.8333, 1.0, 0.1668], ["Ga", 0.6667, 0.1667, 0.1668], ["Ga", 0.8333, 0.5, 0.1668], ["Ga", 0.0, 0.8333, 0.1668], ["Ga", 1.0, 0.3333, 0.1668], ["N", 0.0, 0.5, 0.1805], ["N", 0.1667, 0.8333, 0.1805], ["N", 0.0, 0.0, 0.1805], ["N", 0.1667, 0.3333, 0.1805], ["N", 0.3333, 0.6667, 0.1805], ["N", 0.3333, 0.1667, 0.1805], ["N", 0.5, 0.5, 0.1805], ["N", 0.6667, 0.8333, 0.1805], ["N", 0.5, 0.0, 0.1805], ["N", 0.6667, 0.3333, 0.1805], ["N", 0.8333, 0.6667, 0.1805], ["N", 0.8333, 0.1667, 0.1805], ["Ga", 0.0, 0.5, 0.2224], ["Ga", 0.1667, 0.8333, 0.2224], ["Ga", 0.0, 0.0, 0.2224], ["Ga", 0.1667, 0.3333, 0.2224], ["Ga", 0.3333, 0.6667, 0.2224], ["Ga", 0.3333, 0.1667, 0.2224], ["Ga", 0.5, 0.5, 0.2224], ["Ga", 0.6667, 0.8333, 0.2224], ["Ga", 0.5, 0.0, 0.2224], ["Ga", 0.6667, 0.3333, 0.2224], ["Ga", 0.8333, 0.6667, 0.2224], ["Ga", 0.8333, 0.1667, 0.2224], ["N", 0.1667, 0.6667, 0.2362], ["N", 0.3333, 1.0, 0.2362], ["N", 0.1667, 0.1667, 0.2362], ["N", 0.3333, 0.5, 0.2362], ["N", 0.5, 0.8333, 0.2362], ["N", 0.5, 0.3333, 0.2362], ["N", 0.6667, 0.6667, 0.2362], ["N", 0.8333, 1.0, 0.2362], ["N", 0.6667, 0.1667, 0.2362], ["N", 0.8333, 0.5, 0.2362], ["N", 0.0, 0.8333, 0.2362], ["N", 1.0, 0.3333, 0.2362], ["H", 0.3333, 1.0, 0.258], ["H", 0.1667, 0.1667, 0.258], ["H", 0.3333, 0.5, 0.258], ["H", 0.5, 0.8333, 0.258], ["H", 0.6667, 0.6667, 0.258], ["H", 0.6667, 0.1667, 0.258], ["H", 0.8333, 0.5, 0.258], ["H", 0.0, 0.8333, 0.258], ["H", 1.0, 0.3333, 0.258], ["O", 0.7288, 0.124, 0.9083], ["Si", 0.3103, 0.3254, 0.7037], ["Si", 0.4762, 0.8103, 0.9508], ["La", 0.8392, 0.3948, 0.9246], ["La", 0.3591, 0.0206, 0.6737], ["La", 0.6592, 0.7066, 0.7794], ["O", 0.5171, 0.4863, 0.9585], ["La", 0.1776, 0.0271, 0.7392], ["O", 0.3378, 0.6711, 0.9638], ["O", 0.3449, 0.8103, 0.6948], ["O", 0.6622, 0.9717, 0.7025], ["La", 0.8694, 0.0282, 0.7286], ["Si", 0.5554, 0.3822, 0.9411], ["O", 0.5946, 0.281, 0.8341], ["N", 0.173, 0.4851, 0.8671], ["O", 0.0576, 0.0376, 0.6382], ["O", 0.353, 0.0689, 0.8627], ["O", 0.0603, 0.9824, 0.8302], ["N", 0.8539, 0.6273, 0.6415], ["O", 0.1883, 0.3205, 0.9595], ["La", 0.2884, 0.5371, 0.7425], ["N", 0.1619, 0.9892, 0.9731], ["O", 0.7473, 0.0281, 0.8388], ["O", 0.399, 0.0736, 0.7237], ["O", 0.7242, 0.3098, 0.6914], ["N", 0.1687, 0.3212, 0.6396], ["O", 0.1542, 0.4887, 0.7842], ["O", 0.9849, 0.286, 0.9169], ["O", 0.3075, 0.3893, 0.8335], ["O", 0.4627, 0.4857, 0.6412], ["La", 0.8986, 0.827, 0.6664], ["N", 0.2991, 0.4665, 0.6897], ["O", 0.5373, 0.6623, 0.7293], ["La", 0.4786, 0.3221, 0.8737], ["O", 0.4769, 0.9523, 0.9611], ["O", 0.5314, 0.0462, 0.6418], ["La", 0.1112, 0.8752, 0.868], ["O", 0.8826, 0.2264, 0.7458], ["N", 0.8353, 0.3277, 0.6272], ["O", 0.0692, 0.6496, 0.8446], ["O", 0.6497, 0.3339, 0.9603], ["O", 0.6613, 0.4645, 0.9141], ["O", 0.8932, 0.7417, 0.8001], ["La", 0.5338, 0.7501, 0.6775], ["Si", 0.8526, 0.1365, 0.9299], ["Si", 0.6142, 0.5703, 0.7192], ["O", 0.3328, 0.7663, 0.7741], ["N", 0.2129, 0.2678, 0.887], ["Si", 0.0204, 0.9051, 0.7993], ["O", 0.8939, 0.4026, 0.8673], ["O", 0.6684, 0.8085, 0.8762], ["O", 0.8952, 0.0174, 0.9279], ["O", 0.0635, 0.5971, 0.9022], ["O", 0.9898, 0.9042, 0.713], ["O", 0.0736, 0.5815, 0.727], ["La", 0.3296, 0.6226, 0.8176], ["O", 0.6959, 0.9368, 0.7658], ["O", 0.1822, 0.8363, 0.646], ["La", 0.7452, 0.7485, 0.9238], ["O", 0.9691, 0.136, 0.679], ["Si", 0.587, 0.6477, 0.8594], ["La", 0.0833, 0.7636, 0.9408], ["N", 0.3153, 0.6234, 0.6433], ["La", 0.4115, 0.061, 0.8157], ["La", 0.8443, 0.4071, 0.7334], ["Si", 0.0558, 0.5367, 0.8694], ["La", 0.9549, 0.1978, 0.8651], ["La", 0.469, 0.9933, 0.8989], ["O", 0.0182, 0.5176, 0.9584], ["O", 0.621, 0.8137, 0.9609], ["La", 0.4995, 0.2925, 0.7549], ["O", 0.1557, 0.8928, 0.7867], ["N", 0.6874, 0.5334, 0.7473], ["La", 0.2153, 0.4933, 0.9264], ["O", 0.2435, 0.9195, 0.9105], ["O", 0.0015, 0.0069, 0.7758], ["Si", 0.1116, 0.1729, 0.6604], ["O", 0.4224, 0.5403, 0.782], ["O", 0.4499, 0.7876, 0.9171], ["N", 0.445, 0.5344, 0.8788], ["N", 0.2463, 0.1817, 0.6812], ["La", 0.7988, 0.487, 0.8282], ["O", 0.9616, 0.815, 0.9057], ["La", 0.1811, 0.2697, 0.7933], ["La", 0.6585, 0.4502, 0.6619], ["Si", 0.2795, 0.4164, 0.8669], ["La", 0.0811, 0.652, 0.7766], ["La", 0.1506, 0.6406, 0.6736], ["O", 0.5681, 0.1256, 0.775], ["La", 0.7934, 0.1664, 0.7925], ["O", 0.9921, 0.2438, 0.8196], ["O", 0.4886, 0.3988, 0.7077], ["O", 0.7065, 0.8634, 0.6427], ["Si", 0.3083, 0.4694, 0.653], ["O", 0.8213, 0.1813, 0.9607], ["O", 0.6817, 0.5744, 0.8559], ["La", 0.1691, 0.1367, 0.93], ["O", 0.4804, 0.8902, 0.8524], ["O", 0.3397, 0.1863, 0.7893], ["N", 0.577, 0.7292, 0.8282], ["O", 0.8561, 0.6963, 0.9604], ["La", 0.498, 0.9353, 0.7422], ["N", 0.6937, 0.6459, 0.6884], ["O", 0.4254, 0.2455, 0.9264], ["La", 0.7626, 0.1519, 0.6657], ["N", 0.2513, 0.2827, 0.7384], ["O", 0.8561, 0.4264, 0.7853], ["Si", 0.621, 0.878, 0.8479]]}, "structure_after_r2scan": {"lattice_angstrom": [[9.567, 5.524, 0.0], [-9.567, 5.524, 0.0], [0.0, 0.0, 46.702]], "sites_fractional": [["Ga", 0.9819, 0.4827, 0.6013], ["Ga", 0.1618, 0.8311, 0.6052], ["Ga", 0.0079, 0.0093, 0.6001], ["Ga", 0.1682, 0.3343, 0.5993], ["Ga", 0.3289, 0.6639, 0.6033], ["Ga", 0.338, 0.1693, 0.5938], ["Ga", 0.4981, 0.5056, 0.6012], ["Ga", 0.6734, 0.8416, 0.6038], ["Ga", 0.5047, 0.0048, 0.603], ["Ga", 0.6919, 0.3327, 0.6001], ["Ga", 0.837, 0.6637, 0.6038], ["Ga", 0.8383, 0.1864, 0.5988], ["N", 0.1583, 0.6627, 0.59], ["N", 0.3322, 0.9972, 0.5889], ["N", 0.1733, 0.1709, 0.585], ["N", 0.3347, 0.5021, 0.5861], ["N", 0.4998, 0.8344, 0.5896], ["N", 0.5116, 0.3376, 0.5904], ["N", 0.6693, 0.6713, 0.5891], ["N", 0.8393, 0.0114, 0.5886], ["N", 0.6614, 0.1595, 0.5842], ["N", 0.8344, 0.5063, 0.5843], ["N", 0.0017, 0.8378, 0.5887], ["N", 0.0093, 0.3371, 0.584], ["Ga", 0.1646, 0.6652, 0.547], ["Ga", 0.333, 0.9966, 0.5455], ["Ga", 0.1656, 0.1673, 0.5438], ["Ga", 0.3332, 0.5009, 0.5451], ["Ga", 0.5002, 0.8332, 0.5469], ["Ga", 0.5044, 0.3366, 0.5453], ["Ga", 0.6683, 0.6682, 0.5466], ["Ga", 0.8334, 0.0015, 0.546], ["Ga", 0.6655, 0.1652, 0.5439], ["Ga", 0.8343, 0.5018, 0.5442], ["Ga", 0.0001, 0.8328, 0.5465], ["Ga", 0.0012, 0.3344, 0.5438], ["N", 0.0, 0.5, 0.5315], ["N", 0.1667, 0.8333, 0.5315], ["N", 0.0, 0.0, 0.5315], ["N", 0.1667, 0.3333, 0.5315], ["N", 0.3333, 0.6667, 0.5315], ["N", 0.3333, 0.1667, 0.5315], ["N", 0.5, 0.5, 0.5315], ["N", 0.6667, 0.8333, 0.5315], ["N", 0.5, 0.0, 0.5315], ["N", 0.6667, 0.3333, 0.5315], ["N", 0.8333, 0.6667, 0.5315], ["N", 0.8333, 0.1667, 0.5315], ["Ga", 0.0, 0.5, 0.4896], ["Ga", 0.1667, 0.8333, 0.4896], ["Ga", 0.0, 0.0, 0.4896], ["Ga", 0.1667, 0.3333, 0.4896], ["Ga", 0.3333, 0.6667, 0.4896], ["Ga", 0.3333, 0.1667, 0.4896], ["Ga", 0.5, 0.5, 0.4896], ["Ga", 0.6667, 0.8333, 0.4896], ["Ga", 0.5, 0.0, 0.4896], ["Ga", 0.6667, 0.3333, 0.4896], ["Ga", 0.8333, 0.6667, 0.4896], ["Ga", 0.8333, 0.1667, 0.4896], ["N", 0.1667, 0.6667, 0.4758], ["N", 0.3333, 1.0, 0.4758], ["N", 0.1667, 0.1667, 0.4758], ["N", 0.3333, 0.5, 0.4758], ["N", 0.5, 0.8333, 0.4758], ["N", 0.5, 0.3333, 0.4758], ["N", 0.6667, 0.6667, 0.4758], ["N", 0.8333, 1.0, 0.4758], ["N", 0.6667, 0.1667, 0.4758], ["N", 0.8333, 0.5, 0.4758], ["N", 0.0, 0.8333, 0.4758], ["N", 1.0, 0.3333, 0.4758], ["Ga", 0.1667, 0.6667, 0.4339], ["Ga", 0.3333, 1.0, 0.4339], ["Ga", 0.1667, 0.1667, 0.4339], ["Ga", 0.3333, 0.5, 0.4339], ["Ga", 0.5, 0.8333, 0.4339], ["Ga", 0.5, 0.3333, 0.4339], ["Ga", 0.6667, 0.6667, 0.4339], ["Ga", 0.8333, 1.0, 0.4339], ["Ga", 0.6667, 0.1667, 0.4339], ["Ga", 0.8333, 0.5, 0.4339], ["Ga", 0.0, 0.8333, 0.4339], ["Ga", 1.0, 0.3333, 0.4339], ["N", 0.0, 0.5, 0.4202], ["N", 0.1667, 0.8333, 0.4202], ["N", 0.0, 0.0, 0.4202], ["N", 0.1667, 0.3333, 0.4202], ["N", 0.3333, 0.6667, 0.4202], ["N", 0.3333, 0.1667, 0.4202], ["N", 0.5, 0.5, 0.4202], ["N", 0.6667, 0.8333, 0.4202], ["N", 0.5, 0.0, 0.4202], ["N", 0.6667, 0.3333, 0.4202], ["N", 0.8333, 0.6667, 0.4202], ["N", 0.8333, 0.1667, 0.4202], ["Ga", 0.0, 0.5, 0.3783], ["Ga", 0.1667, 0.8333, 0.3783], ["Ga", 0.0, 0.0, 0.3783], ["Ga", 0.1667, 0.3333, 0.3783], ["Ga", 0.3333, 0.6667, 0.3783], ["Ga", 0.3333, 0.1667, 0.3783], ["Ga", 0.5, 0.5, 0.3783], ["Ga", 0.6667, 0.8333, 0.3783], ["Ga", 0.5, 0.0, 0.3783], ["Ga", 0.6667, 0.3333, 0.3783], ["Ga", 0.8333, 0.6667, 0.3783], ["Ga", 0.8333, 0.1667, 0.3783], ["N", 0.1667, 0.6667, 0.3646], ["N", 0.3333, 1.0, 0.3646], ["N", 0.1667, 0.1667, 0.3646], ["N", 0.3333, 0.5, 0.3646], ["N", 0.5, 0.8333, 0.3646], ["N", 0.5, 0.3333, 0.3646], ["N", 0.6667, 0.6667, 0.3646], ["N", 0.8333, 1.0, 0.3646], ["N", 0.6667, 0.1667, 0.3646], ["N", 0.8333, 0.5, 0.3646], ["N", 0.0, 0.8333, 0.3646], ["N", 1.0, 0.3333, 0.3646], ["H", 0.3333, 1.0, 0.3428], ["H", 0.1667, 0.1667, 0.3428], ["H", 0.3333, 0.5, 0.3428], ["H", 0.5, 0.8333, 0.3428], ["H", 0.6667, 0.6667, 0.3428], ["H", 0.6667, 0.1667, 0.3428], ["H", 0.8333, 0.5, 0.3428], ["H", 0.0, 0.8333, 0.3428], ["H", 1.0, 0.3333, 0.3428], ["Ga", 0.9988, 0.5014, 0.9973], ["Ga", 0.1671, 0.8516, 0.0032], ["Ga", 0.0147, 0.9943, 0.9999], ["Ga", 0.1663, 0.3306, 0.9985], ["Ga", 0.3302, 0.6656, 0.0028], ["Ga", 0.312, 0.1452, 1.0], ["Ga", 0.4952, 0.4928, 0.9982], ["Ga", 0.6635, 0.8293, 0.9995], ["Ga", 0.5002, 0.9969, 0.0008], ["Ga", 0.6611, 0.3285, 0.9996], ["Ga", 0.8302, 0.6659, 0.9989], ["Ga", 0.836, 0.1657, 0.999], ["N", 0.1635, 0.6728, 0.0126], ["N", 0.3418, 0.0015, 0.0163], ["N", 0.1632, 0.1695, 0.0156], ["N", 0.3324, 0.498, 0.0132], ["N", 0.501, 0.8317, 0.015], ["N", 0.4888, 0.322, 0.0119], ["N", 0.6609, 0.661, 0.0126], ["N", 0.8381, 0.9959, 0.0108], ["N", 0.6679, 0.1649, 0.0129], ["N", 0.8294, 0.4968, 0.0122], ["N", 0.9903, 0.8236, 0.0168], ["N", 0.0012, 0.3361, 0.0123], ["Ga", 0.1651, 0.6672, 0.0551], ["Ga", 0.3352, 0.001, 0.057], ["Ga", 0.1663, 0.1676, 0.0562], ["Ga", 0.3334, 0.4986, 0.0552], ["Ga", 0.5006, 0.8336, 0.0561], ["Ga", 0.4978, 0.3314, 0.0546], ["Ga", 0.6661, 0.6658, 0.0548], ["Ga", 0.8347, 0.9995, 0.0543], ["Ga", 0.6668, 0.1667, 0.0551], ["Ga", 0.8335, 0.5003, 0.0546], ["Ga", 0.9979, 0.832, 0.057], ["Ga", 0.0008, 0.3342, 0.0546], ["N", 0.0, 0.5, 0.0693], ["N", 0.1667, 0.8333, 0.0693], ["N", 0.0, 0.0, 0.0693], ["N", 0.1667, 0.3333, 0.0693], ["N", 0.3333, 0.6667, 0.0693], ["N", 0.3333, 0.1667, 0.0693], ["N", 0.5, 0.5, 0.0693], ["N", 0.6667, 0.8333, 0.0693], ["N", 0.5, 0.0, 0.0693], ["N", 0.6667, 0.3333, 0.0693], ["N", 0.8333, 0.6667, 0.0693], ["N", 0.8333, 0.1667, 0.0693], ["Ga", 0.0, 0.5, 0.1112], ["Ga", 0.1667, 0.8333, 0.1112], ["Ga", 0.0, 0.0, 0.1112], ["Ga", 0.1667, 0.3333, 0.1112], ["Ga", 0.3333, 0.6667, 0.1112], ["Ga", 0.3333, 0.1667, 0.1112], ["Ga", 0.5, 0.5, 0.1112], ["Ga", 0.6667, 0.8333, 0.1112], ["Ga", 0.5, 0.0, 0.1112], ["Ga", 0.6667, 0.3333, 0.1112], ["Ga", 0.8333, 0.6667, 0.1112], ["Ga", 0.8333, 0.1667, 0.1112], ["N", 0.1667, 0.6667, 0.1249], ["N", 0.3333, 1.0, 0.1249], ["N", 0.1667, 0.1667, 0.1249], ["N", 0.3333, 0.5, 0.1249], ["N", 0.5, 0.8333, 0.1249], ["N", 0.5, 0.3333, 0.1249], ["N", 0.6667, 0.6667, 0.1249], ["N", 0.8333, 1.0, 0.1249], ["N", 0.6667, 0.1667, 0.1249], ["N", 0.8333, 0.5, 0.1249], ["N", 0.0, 0.8333, 0.1249], ["N", 1.0, 0.3333, 0.1249], ["Ga", 0.1667, 0.6667, 0.1668], ["Ga", 0.3333, 1.0, 0.1668], ["Ga", 0.1667, 0.1667, 0.1668], ["Ga", 0.3333, 0.5, 0.1668], ["Ga", 0.5, 0.8333, 0.1668], ["Ga", 0.5, 0.3333, 0.1668], ["Ga", 0.6667, 0.6667, 0.1668], ["Ga", 0.8333, 1.0, 0.1668], ["Ga", 0.6667, 0.1667, 0.1668], ["Ga", 0.8333, 0.5, 0.1668], ["Ga", 0.0, 0.8333, 0.1668], ["Ga", 1.0, 0.3333, 0.1668], ["N", 0.0, 0.5, 0.1805], ["N", 0.1667, 0.8333, 0.1805], ["N", 0.0, 0.0, 0.1805], ["N", 0.1667, 0.3333, 0.1805], ["N", 0.3333, 0.6667, 0.1805], ["N", 0.3333, 0.1667, 0.1805], ["N", 0.5, 0.5, 0.1805], ["N", 0.6667, 0.8333, 0.1805], ["N", 0.5, 0.0, 0.1805], ["N", 0.6667, 0.3333, 0.1805], ["N", 0.8333, 0.6667, 0.1805], ["N", 0.8333, 0.1667, 0.1805], ["Ga", 0.0, 0.5, 0.2224], ["Ga", 0.1667, 0.8333, 0.2224], ["Ga", 0.0, 0.0, 0.2224], ["Ga", 0.1667, 0.3333, 0.2224], ["Ga", 0.3333, 0.6667, 0.2224], ["Ga", 0.3333, 0.1667, 0.2224], ["Ga", 0.5, 0.5, 0.2224], ["Ga", 0.6667, 0.8333, 0.2224], ["Ga", 0.5, 0.0, 0.2224], ["Ga", 0.6667, 0.3333, 0.2224], ["Ga", 0.8333, 0.6667, 0.2224], ["Ga", 0.8333, 0.1667, 0.2224], ["N", 0.1667, 0.6667, 0.2362], ["N", 0.3333, 1.0, 0.2362], ["N", 0.1667, 0.1667, 0.2362], ["N", 0.3333, 0.5, 0.2362], ["N", 0.5, 0.8333, 0.2362], ["N", 0.5, 0.3333, 0.2362], ["N", 0.6667, 0.6667, 0.2362], ["N", 0.8333, 1.0, 0.2362], ["N", 0.6667, 0.1667, 0.2362], ["N", 0.8333, 0.5, 0.2362], ["N", 0.0, 0.8333, 0.2362], ["N", 1.0, 0.3333, 0.2362], ["H", 0.3333, 1.0, 0.258], ["H", 0.1667, 0.1667, 0.258], ["H", 0.3333, 0.5, 0.258], ["H", 0.5, 0.8333, 0.258], ["H", 0.6667, 0.6667, 0.258], ["H", 0.6667, 0.1667, 0.258], ["H", 0.8333, 0.5, 0.258], ["H", 0.0, 0.8333, 0.258], ["H", 1.0, 0.3333, 0.258], ["O", 0.7169, 0.131, 0.9095], ["Si", 0.3042, 0.3374, 0.7042], ["Si", 0.4732, 0.8159, 0.9501], ["La", 0.8372, 0.399, 0.9217], ["La", 0.3542, 0.0281, 0.6741], ["La", 0.6442, 0.7176, 0.7807], ["O", 0.5102, 0.4804, 0.9583], ["La", 0.1801, 0.0513, 0.7403], ["O", 0.339, 0.6723, 0.963], ["O", 0.3437, 0.8195, 0.6949], ["O", 0.6621, 0.9842, 0.7031], ["La", 0.8694, 0.044, 0.7299], ["Si", 0.5563, 0.3839, 0.9403], ["O", 0.5895, 0.2978, 0.8324], ["N", 0.1599, 0.4791, 0.8626], ["O", 0.058, 0.0421, 0.6388], ["O", 0.3466, 0.0806, 0.8618], ["O", 0.0041, 0.993, 0.8381], ["N", 0.8501, 0.6363, 0.643], ["O", 0.1833, 0.3179, 0.9594], ["La", 0.2658, 0.5415, 0.7422], ["N", 0.1611, 0.9897, 0.9733], ["O", 0.7375, 0.0455, 0.8381], ["O", 0.3961, 0.0815, 0.7234], ["O", 0.7256, 0.3289, 0.6931], ["N", 0.1666, 0.3259, 0.6394], ["O", 0.1427, 0.5321, 0.7844], ["O", 0.9762, 0.2893, 0.9147], ["O", 0.3186, 0.383, 0.8367], ["O", 0.4578, 0.4892, 0.6411], ["La", 0.8926, 0.8374, 0.6685], ["N", 0.2934, 0.4768, 0.6894], ["O", 0.5198, 0.6709, 0.7302], ["La", 0.4725, 0.3329, 0.8717], ["O", 0.4717, 0.9549, 0.9618], ["O", 0.5303, 0.0556, 0.6419], ["La", 0.11, 0.8853, 0.8658], ["O", 0.8883, 0.25, 0.7455], ["N", 0.8366, 0.3299, 0.6273], ["O", 0.0738, 0.6595, 0.8437], ["O", 0.6531, 0.3392, 0.9597], ["O", 0.6596, 0.4729, 0.9136], ["O", 0.8774, 0.7635, 0.8018], ["La", 0.5274, 0.761, 0.6779], ["Si", 0.8481, 0.1386, 0.928], ["Si", 0.6015, 0.5822, 0.7207], ["O", 0.3291, 0.8232, 0.7818], ["N", 0.2151, 0.2859, 0.8899], ["Si", 0.0026, 0.9267, 0.8065], ["O", 0.8846, 0.4183, 0.8668], ["O", 0.6619, 0.826, 0.876], ["O", 0.8924, 0.0217, 0.9224], ["O", 0.071, 0.5998, 0.9013], ["O", 0.9881, 0.9168, 0.7151], ["O", 0.0794, 0.6039, 0.726], ["La", 0.3145, 0.6458, 0.8198], ["O", 0.6967, 0.9498, 0.766], ["O", 0.1829, 0.8446, 0.6454], ["La", 0.7391, 0.7492, 0.9214], ["O", 0.9642, 0.1409, 0.6785], ["Si", 0.5734, 0.6638, 0.8596], ["La", 0.0732, 0.7633, 0.9389], ["N", 0.3122, 0.6296, 0.6429], ["La", 0.4109, 0.0596, 0.8153], ["La", 0.8532, 0.4346, 0.7348], ["Si", 0.0512, 0.5398, 0.8681], ["La", 0.9638, 0.1859, 0.8628], ["La", 0.4614, 0.0115, 0.9008], ["O", 0.0134, 0.5202, 0.9577], ["O", 0.6186, 0.818, 0.9598], ["La", 0.5133, 0.3024, 0.755], ["O", 0.1448, 0.9089, 0.807], ["N", 0.675, 0.5494, 0.7492], ["La", 0.2094, 0.4887, 0.9257], ["O", 0.2292, 0.9415, 0.9109], ["O", 0.0151, 0.0285, 0.7796], ["Si", 0.109, 0.1792, 0.6606], ["O", 0.3963, 0.5503, 0.7836], ["O", 0.4438, 0.8041, 0.9165], ["N", 0.4352, 0.5559, 0.8803], ["N", 0.2431, 0.1923, 0.6822], ["La", 0.7897, 0.5033, 0.8291], ["O", 0.9457, 0.7932, 0.9029], ["La", 0.2023, 0.2941, 0.794], ["La", 0.6523, 0.4628, 0.6639], ["Si", 0.278, 0.4272, 0.8675], ["La", 0.0778, 0.6913, 0.7805], ["La", 0.1476, 0.6498, 0.6739], ["O", 0.5742, 0.1392, 0.7741], ["La", 0.8001, 0.1913, 0.7929], ["O", 0.0014, 0.2531, 0.8178], ["O", 0.4817, 0.411, 0.7088], ["O", 0.7028, 0.868, 0.6428], ["Si", 0.304, 0.476, 0.6529], ["O", 0.8262, 0.1749, 0.9603], ["O", 0.6653, 0.5878, 0.8551], ["La", 0.1742, 0.136, 0.929], ["O", 0.4731, 0.9088, 0.8536], ["O", 0.3353, 0.1833, 0.7857], ["N", 0.5626, 0.7458, 0.8286], ["O", 0.8535, 0.7073, 0.9603], ["La", 0.4959, 0.9457, 0.7433], ["N", 0.6851, 0.6588, 0.6901], ["O", 0.4321, 0.2437, 0.9249], ["La", 0.7592, 0.1659, 0.6678], ["N", 0.2381, 0.2963, 0.7384], ["O", 0.8443, 0.4433, 0.7856], ["Si", 0.6129, 0.8959, 0.8484]]}, "definitions": "The barrier for holes is the channel's valence edge less the insulator's, and that for electrons is the insulator's conduction edge less the channel's. By our own rule, the glass's valence edge passes over one filled level for every 20 anions, which in oxides usually puts it 0.2 to 0.7 eV under the highest, and with nitrogen can put it further. Its conduction edge passes over up to as many empty levels that are spread over fewer than ten atoms.", "run_times": ["r²SCAN and HSE06 on the channel's crystal (4 atoms): 11 s on 16 vCPUs (Intel Xeon).", "melt, quench and vibrations of the glass with PET-MAD, 6 runs (100 atoms): 1,238 to 1,759 s each on 4 vCPUs (AMD EPYC).", "r²SCAN relaxation of the glass in the DFT code, 6 runs (100 atoms): 263 to 801 s each on 16 vCPUs (Intel Xeon).", "levels of the glass in the DFT code, once with HSE06 and twice with dielectric-dependent PBE0, 6 runs (100 atoms): 248 to 489 s each on 16 vCPUs (AMD EPYC, Intel Xeon).", "melt and quench of the insulator on the channel with PET-MAD, 10 runs (276 atoms): 1,114 to 1,629 s each on 16 vCPUs (AMD EPYC).", "r²SCAN relaxation of the stack in the DFT code, 10 runs (366 atoms): 523 to 2,220 s each on 16 vCPUs (Intel Xeon)."]}